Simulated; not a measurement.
{"formula": "Nb3Te2Se4", "space_group": "P3m1", "property": "band gap", "method": {"name": "HSE06, without phonons or spin–orbit coupling", "program": "dft", "known_error": "In our tests HSE06 left no gap in two magnets that are measured to have one of about 1 eV or more."}, "notes": ["The calculation keeps the crystal's symmetry, so it could miss a gap that needs orbitals or charges to order, or atoms to pair.", "Spin–orbit coupling, which is left out, can open a gap in a partly filled 4d or 5d shell.", "An atomic sphere holds only a third to three quarters of a 4d or 5d ion's spin.", "The remaining notes are on the crystal's structure and ground state.", "r²SCAN+rVV10 can give a metal moments that are too large, or that the real one lacks, and can choose the wrong order."], "caution": "The crystal's structure or ground state is in some doubt; see the notes after the results.", "values": {"band_gap_eV": 0.0, "sizes_of_the_largest_moments_within_atomic_spheres_μB": {"Nb": 0.63}}, "structure": {"cell": {"a": 3.537, "c": 20.664}, "sites": [["Nb", "1a", 0, 0, 0], ["Nb", "1a", 0, 0, 0.3591], ["Nb", "1b", "1/3", "2/3", 0.6706], ["Te", "1b", "1/3", "2/3", 0.0915], ["Te", "1b", "1/3", "2/3", 0.9087], ["Se", "1a", 0, 0, 0.591], ["Se", "1a", 0, 0, 0.7504], ["Se", "1b", "1/3", "2/3", 0.2792], ["Se", "1b", "1/3", "2/3", 0.4388]], "relaxed_in": "r²SCAN+rVV10", "starting_structure": "a calculated one from the Alexandria database"}, "ground_state": {"method": "r²SCAN+rVV10", "program": "dft", "energy_above_hull_meV_per_atom": 47, "band_gap_eV": 0.0, "band_gap_with_spin_orbit_eV": 0.0, "magnetic_order": "antiferromagnetic", "kind_of_order_is_decided_in_this_method": false}, "notes_on_the_results": {"notes": ["The remaining notes are on the crystal's structure and ground state.", "The magnetic order is undecided, since the lowest states are too close to rank with confidence."]}, "run_times": {"this_property": ["HSE06 single point with band energies, 2 runs (18 atoms, 64 k-points, bands at 6 k-points, spin-polarised): 3.0 min each on 32 vCPUs (AMD EPYC).", "PBEsol+U single point, 6 runs (18 atoms, 16 k-points, spin-polarised): 12 to 32 s each on 4 vCPUs (AMD EPYC), summing to 2.4 min.", "PBEsol+U search for the lowest filling of the orbitals (18 atoms, 16 k-points, spin-polarised, light settings): 3.2 min on 4 vCPUs (AMD EPYC).", "Together these used 3.6 vCPU-hours."]}}